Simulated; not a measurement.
{"formula": "ScNi2Ga3", "space_group": "P6/mmm", "property": "electric field gradients and quadrupole couplings", "method": {"name": "r²SCAN", "program": "our DFT code", "known_error": "In our tests on 74 crystals, 83 quadrupole couplings of various elements lay typically 10% from the measured ones, and within 25% four times in five, though small ones can be far off."}, "notes": ["The gradients are for atoms at rest. Vzz is the tensor's principal value of largest size. A coupling is the size of eQVzz/h, for the isotope's tabulated quadrupole moment Q (Stone, IAEA, INDC(NDS)-0833, 2021).", "The gradient at Ni is less sure than the known error says. In our repeats of gradients over 0.3 × 10²¹ V/m² that passed our other checks, our DFT code's and VASP's sizes differed by over a quarter at 17 of 48 sites of Ni and 12 of 44 of Ir, against 4% of all others."], "caution": "Some of these results are doubtful; see the notes after them.", "structure": {"cell": {"a": 5.06, "c": 3.932}, "sites": [["Sc", "1a", 0, 0, 0], ["Ni", "2c", "1/3", "2/3", 0], ["Ga", "3g", 0.5, 0, 0.5]], "relaxed_in": "r²SCAN", "starting_structure": "a calculated one from the Alexandria database"}, "values": {"sites": {"Sc": {"Vzz_1e21_V_per_m2": 3.06, "asymmetry": 0.0, "isotope": "45Sc", "quadrupole_coupling_size_MHz": 16.3, "highest_NQR_line_MHz": 3.49}, "Ni": {"Vzz_1e21_V_per_m2": 1.4, "asymmetry": 0.0, "isotope": "61Ni", "quadrupole_coupling_size_MHz": 5.48, "highest_NQR_line_MHz": 2.74}, "Ga": {"Vzz_1e21_V_per_m2": -7.94, "asymmetry": 0.48, "Vzz_axis": "along c", "isotope": "69Ga", "quadrupole_coupling_size_MHz": 32.8, "highest_NQR_line_MHz": 17.0}}}, "ground_state": {"method": "r²SCAN", "program": "our DFT code", "energy_above_hull_meV_per_atom": 67, "magnetic_order": "none"}, "notes_on_the_results": {"notes": ["By Löwdin's projections, Ga's p orbital along the axis of Vzz holds 1.03 electrons, and the two across it 0.78 each on average. These counts move charge from anions to cations, so they compare only between sites with like neighbours, and to about 0.03 electron. In our tests such counts followed large changes of a gradient, but not always those of about 10%.", "At Sc and Ni, a coarser mesh of k-points may change the gradient by up to a quarter, or by 0.04 × 10²¹ V/m² where it is small."]}, "run_times": {"this_property": ["Our DFT code, r²SCAN single point with electric field gradients, 2 runs (6 atoms): 27 s (2,704 k-points) and 59 s (5,376 k-points) on 4 vCPUs (Intel Xeon).", "Our DFT code, r²SCAN single point (6 atoms, 1,300 k-points): 18 s on 4 vCPUs (Intel Xeon).", "Together these used 6.9 vCPU-minutes."]}}